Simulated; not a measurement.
{"material": "amorphous Er₀.₆Ga₀.₄O₁.₅ on GaN", "family": "amorphous insulators on GaN and silicon carbide", "design": {"channel": "GaN", "host": "Er", "guest": "Ga", "share": 0.4, "nitrogen": 0}, "what": "one periodic stack of amorphous Er₀.₆Ga₀.₄O₁.₅ and GaN(0001), with two interfaces", "formula": "Er28Ga138H18N120O78", "method": "Quenched from the melt with the learned potential PET-MAD, and partly relaxed in r²SCAN (our DFT code) with the channel's inner planes held. The barriers use this stack's line-up, HSE06 edges for the channel, and dielectric-dependent PBE0 edges for the vibrating glass. The channel is two mirrored halves, whose backs are capped with hydrogen and face each other across a gap.", "check_against_measurements": {"summary": "Barriers for holes were compared with 18 photoemission values from three groups, mostly of simple oxides on GaN. A change of insulator within one group's values was 0.63 eV off, against 1.03 eV for predicting no change, but among the metal oxides alone it was hardly better than predicting no change. Barriers for electrons failed the same check (1.6 eV off, no better than no change), and oxynitrides, the interface's own dipole and the other properties are unchecked.", "properties": {"barrier for holes": {"bar": "missed, with an error in a change of 0.63 eV, where 0.5 was allowed and predicting no change gives 1.03", "least_change_taken_as_resolved": "0.65 eV"}}, "failed": {"barrier for electrons": "an error in a change of 1.63 eV, against a bar of 0.50 and 1.60 for predicting no change"}}, "known_limit": "Against 12 measured cases on GaN and SiC, ten of this method's conduction edges were within about 0.8 eV, as often high as low. MgO's was about 3 eV too low, and that of an oxide of Al and Ti 1.5 eV too high. So a change in the barrier for electrons between insulators was no better than predicting none. Where our DFT code holds a lanthanide's 4f shell in the core, it uses pslibrary's PAW files with an added f projector. That projector was set by agreement with VASP, so a repeat in VASP isn't wholly independent.", "caveats": ["The learned potential treated Er as Y. DFT has Er with its 4f shell in the core, so the edges leave out any 4f levels.", "By our own rule, a cell is partly crystallised if its cations' strongest Bragg peak is over half a perfect crystal's. Glassy ones have 0.15 to 0.4 of it, and some lie between.", "The hybrid's gaps of these glasses can miss those of real films by about 2 eV either way. Silica's is 9.9 eV against a measured 8.9 (Afanas'ev and Stesmans, 2000), and MgO's barriers on GaN are 2.3 eV for holes and 0.1 for electrons, against a measured 1.2 and 2.8 (Supardan and colleagues, 2019)."], "quench_ps": 13.8, "partly_crystallised": false, "strongest_bragg_peak_of_the_cations": 0.241, "barriers_ev": {"electrons": 1.03, "holes": 1.244}, "r2scan_gap_at_one_k_point_ev": 2.128, "largest_force_left_ev_angstrom": 0.08, "structure_from_learned_potential": {"lattice_angstrom": [[9.567, 5.524, 0.0], [-9.567, 5.524, 0.0], [0.0, 0.0, 47.53]], "sites_fractional": [["Ga", 0.9992, 0.5035, 0.5895], ["Ga", 0.1675, 0.8364, 0.5891], ["Ga", 0.9983, 0.003, 0.5926], ["Ga", 0.1638, 0.3358, 0.5921], ["Ga", 0.3304, 0.6692, 0.5911], ["Ga", 0.332, 0.1654, 0.5906], ["Ga", 0.4978, 0.5008, 0.5897], ["Ga", 0.6659, 0.8358, 0.5892], ["Ga", 0.4975, 0.0013, 0.589], ["Ga", 0.6687, 0.3359, 0.5902], ["Ga", 0.8303, 0.6681, 0.5915], ["Ga", 0.8319, 0.1707, 0.5903], ["N", 0.1674, 0.6692, 0.5764], ["N", 0.3315, 0.0012, 0.5758], ["N", 0.1659, 0.1692, 0.5777], ["N", 0.3308, 0.5021, 0.5775], ["N", 0.4974, 0.8336, 0.5768], ["N", 0.4988, 0.334, 0.5775], ["N", 0.6656, 0.6679, 0.5768], ["N", 0.8325, 0.0032, 0.5772], ["N", 0.6652, 0.1679, 0.5763], ["N", 0.8326, 0.5034, 0.5765], ["N", 0.9984, 0.8362, 0.5778], ["N", 0.9987, 0.336, 0.577], ["Ga", 0.1673, 0.6671, 0.5356], ["Ga", 0.3331, 0.0005, 0.5352], ["Ga", 0.1662, 0.1668, 0.5366], ["Ga", 0.3324, 0.4999, 0.5362], ["Ga", 0.4994, 0.8331, 0.5357], ["Ga", 0.4999, 0.3331, 0.536], ["Ga", 0.667, 0.6666, 0.5358], ["Ga", 0.8339, 0.0007, 0.536], ["Ga", 0.6669, 0.167, 0.5356], ["Ga", 0.8333, 0.5006, 0.5357], ["Ga", 0.9994, 0.8338, 0.5364], ["Ga", 0.0001, 0.3336, 0.5359], ["N", 0.0, 0.5, 0.5222], ["N", 0.1667, 0.8333, 0.5222], ["N", 0.0, 0.0, 0.5222], ["N", 0.1667, 0.3333, 0.5222], ["N", 0.3333, 0.6667, 0.5222], ["N", 0.3333, 0.1667, 0.5222], ["N", 0.5, 0.5, 0.5222], ["N", 0.6667, 0.8333, 0.5222], ["N", 0.5, 0.0, 0.5222], ["N", 0.6667, 0.3333, 0.5222], ["N", 0.8333, 0.6667, 0.5222], ["N", 0.8333, 0.1667, 0.5222], ["Ga", 0.0, 0.5, 0.481], ["Ga", 0.1667, 0.8333, 0.481], ["Ga", 0.0, 0.0, 0.481], ["Ga", 0.1667, 0.3333, 0.481], ["Ga", 0.3333, 0.6667, 0.481], ["Ga", 0.3333, 0.1667, 0.481], ["Ga", 0.5, 0.5, 0.481], ["Ga", 0.6667, 0.8333, 0.481], ["Ga", 0.5, 0.0, 0.481], ["Ga", 0.6667, 0.3333, 0.481], ["Ga", 0.8333, 0.6667, 0.481], ["Ga", 0.8333, 0.1667, 0.481], ["N", 0.1667, 0.6667, 0.4676], ["N", 0.3333, 1.0, 0.4676], ["N", 0.1667, 0.1667, 0.4676], ["N", 0.3333, 0.5, 0.4676], ["N", 0.5, 0.8333, 0.4676], ["N", 0.5, 0.3333, 0.4676], ["N", 0.6667, 0.6667, 0.4676], ["N", 0.8333, 1.0, 0.4676], ["N", 0.6667, 0.1667, 0.4676], ["N", 0.8333, 0.5, 0.4676], ["N", 0.0, 0.8333, 0.4676], ["N", 1.0, 0.3333, 0.4676], ["Ga", 0.1667, 0.6667, 0.4264], ["Ga", 0.3333, 1.0, 0.4264], ["Ga", 0.1667, 0.1667, 0.4264], ["Ga", 0.3333, 0.5, 0.4264], ["Ga", 0.5, 0.8333, 0.4264], ["Ga", 0.5, 0.3333, 0.4264], ["Ga", 0.6667, 0.6667, 0.4264], ["Ga", 0.8333, 1.0, 0.4264], ["Ga", 0.6667, 0.1667, 0.4264], ["Ga", 0.8333, 0.5, 0.4264], ["Ga", 0.0, 0.8333, 0.4264], ["Ga", 1.0, 0.3333, 0.4264], ["N", 0.0, 0.5, 0.4129], ["N", 0.1667, 0.8333, 0.4129], ["N", 0.0, 0.0, 0.4129], ["N", 0.1667, 0.3333, 0.4129], ["N", 0.3333, 0.6667, 0.4129], ["N", 0.3333, 0.1667, 0.4129], ["N", 0.5, 0.5, 0.4129], ["N", 0.6667, 0.8333, 0.4129], ["N", 0.5, 0.0, 0.4129], ["N", 0.6667, 0.3333, 0.4129], ["N", 0.8333, 0.6667, 0.4129], ["N", 0.8333, 0.1667, 0.4129], ["Ga", 0.0, 0.5, 0.3717], ["Ga", 0.1667, 0.8333, 0.3717], ["Ga", 0.0, 0.0, 0.3717], ["Ga", 0.1667, 0.3333, 0.3717], ["Ga", 0.3333, 0.6667, 0.3717], ["Ga", 0.3333, 0.1667, 0.3717], ["Ga", 0.5, 0.5, 0.3717], ["Ga", 0.6667, 0.8333, 0.3717], ["Ga", 0.5, 0.0, 0.3717], ["Ga", 0.6667, 0.3333, 0.3717], ["Ga", 0.8333, 0.6667, 0.3717], ["Ga", 0.8333, 0.1667, 0.3717], ["N", 0.1667, 0.6667, 0.3583], ["N", 0.3333, 1.0, 0.3583], ["N", 0.1667, 0.1667, 0.3583], ["N", 0.3333, 0.5, 0.3583], ["N", 0.5, 0.8333, 0.3583], ["N", 0.5, 0.3333, 0.3583], ["N", 0.6667, 0.6667, 0.3583], ["N", 0.8333, 1.0, 0.3583], ["N", 0.6667, 0.1667, 0.3583], ["N", 0.8333, 0.5, 0.3583], ["N", 0.0, 0.8333, 0.3583], ["N", 1.0, 0.3333, 0.3583], ["H", 0.3333, 1.0, 0.3368], ["H", 0.1667, 0.1667, 0.3368], ["H", 0.3333, 0.5, 0.3368], ["H", 0.5, 0.8333, 0.3368], ["H", 0.6667, 0.6667, 0.3368], ["H", 0.6667, 0.1667, 0.3368], ["H", 0.8333, 0.5, 0.3368], ["H", 0.0, 0.8333, 0.3368], ["H", 1.0, 0.3333, 0.3368], ["Ga", 0.0073, 0.499, 0.9974], ["Ga", 0.1718, 0.8333, 0.9986], ["Ga", 0.0015, 0.9973, 0.0029], ["Ga", 0.1663, 0.3274, 0.9992], ["Ga", 0.337, 0.6611, 0.0019], ["Ga", 0.3312, 0.1631, 0.9981], ["Ga", 0.5013, 0.4968, 0.9981], ["Ga", 0.668, 0.83, 0.0005], ["Ga", 0.5027, 0.9987, 0.0013], ["Ga", 0.6683, 0.3292, 0.0068], ["Ga", 0.8358, 0.6631, 0.9998], ["Ga", 0.8357, 0.1615, 0.9994], ["N", 0.1688, 0.665, 0.0132], ["N", 0.3358, 0.0002, 0.0135], ["N", 0.1687, 0.1651, 0.014], ["N", 0.3336, 0.4917, 0.014], ["N", 0.5027, 0.8314, 0.0139], ["N", 0.5005, 0.3291, 0.0128], ["N", 0.6678, 0.662, 0.013], ["N", 0.8329, 0.9966, 0.0146], ["N", 0.6717, 0.165, 0.0145], ["N", 0.8378, 0.4971, 0.0124], ["N", 0.0031, 0.8283, 0.0136], ["N", 0.0013, 0.3311, 0.0125], ["Ga", 0.1668, 0.6668, 0.0541], ["Ga", 0.333, 0.0001, 0.0542], ["Ga", 0.1674, 0.1674, 0.0547], ["Ga", 0.3331, 0.4983, 0.0546], ["Ga", 0.5005, 0.8328, 0.0549], ["Ga", 0.4979, 0.3327, 0.0547], ["Ga", 0.6664, 0.6658, 0.0542], ["Ga", 0.8329, 0.9996, 0.055], ["Ga", 0.6676, 0.165, 0.0557], ["Ga", 0.8361, 0.5016, 0.0548], ["Ga", 0.0011, 0.8326, 0.0546], ["Ga", 0.0006, 0.3334, 0.0538], ["N", 0.0, 0.5, 0.0681], ["N", 0.1667, 0.8333, 0.0681], ["N", 0.0, 0.0, 0.0681], ["N", 0.1667, 0.3333, 0.0681], ["N", 0.3333, 0.6667, 0.0681], ["N", 0.3333, 0.1667, 0.0681], ["N", 0.5, 0.5, 0.0681], ["N", 0.6667, 0.8333, 0.0681], ["N", 0.5, 0.0, 0.0681], ["N", 0.6667, 0.3333, 0.0681], ["N", 0.8333, 0.6667, 0.0681], ["N", 0.8333, 0.1667, 0.0681], ["Ga", 0.0, 0.5, 0.1093], ["Ga", 0.1667, 0.8333, 0.1093], ["Ga", 0.0, 0.0, 0.1093], ["Ga", 0.1667, 0.3333, 0.1093], ["Ga", 0.3333, 0.6667, 0.1093], ["Ga", 0.3333, 0.1667, 0.1093], ["Ga", 0.5, 0.5, 0.1093], ["Ga", 0.6667, 0.8333, 0.1093], ["Ga", 0.5, 0.0, 0.1093], ["Ga", 0.6667, 0.3333, 0.1093], ["Ga", 0.8333, 0.6667, 0.1093], ["Ga", 0.8333, 0.1667, 0.1093], ["N", 0.1667, 0.6667, 0.1228], ["N", 0.3333, 1.0, 0.1228], ["N", 0.1667, 0.1667, 0.1228], ["N", 0.3333, 0.5, 0.1228], ["N", 0.5, 0.8333, 0.1228], ["N", 0.5, 0.3333, 0.1228], ["N", 0.6667, 0.6667, 0.1228], ["N", 0.8333, 1.0, 0.1228], ["N", 0.6667, 0.1667, 0.1228], ["N", 0.8333, 0.5, 0.1228], ["N", 0.0, 0.8333, 0.1228], ["N", 1.0, 0.3333, 0.1228], ["Ga", 0.1667, 0.6667, 0.1639], ["Ga", 0.3333, 1.0, 0.1639], ["Ga", 0.1667, 0.1667, 0.1639], ["Ga", 0.3333, 0.5, 0.1639], ["Ga", 0.5, 0.8333, 0.1639], ["Ga", 0.5, 0.3333, 0.1639], ["Ga", 0.6667, 0.6667, 0.1639], ["Ga", 0.8333, 1.0, 0.1639], ["Ga", 0.6667, 0.1667, 0.1639], ["Ga", 0.8333, 0.5, 0.1639], ["Ga", 0.0, 0.8333, 0.1639], ["Ga", 1.0, 0.3333, 0.1639], ["N", 0.0, 0.5, 0.1774], ["N", 0.1667, 0.8333, 0.1774], ["N", 0.0, 0.0, 0.1774], ["N", 0.1667, 0.3333, 0.1774], ["N", 0.3333, 0.6667, 0.1774], ["N", 0.3333, 0.1667, 0.1774], ["N", 0.5, 0.5, 0.1774], ["N", 0.6667, 0.8333, 0.1774], ["N", 0.5, 0.0, 0.1774], ["N", 0.6667, 0.3333, 0.1774], ["N", 0.8333, 0.6667, 0.1774], ["N", 0.8333, 0.1667, 0.1774], ["Ga", 0.0, 0.5, 0.2186], ["Ga", 0.1667, 0.8333, 0.2186], ["Ga", 0.0, 0.0, 0.2186], ["Ga", 0.1667, 0.3333, 0.2186], ["Ga", 0.3333, 0.6667, 0.2186], ["Ga", 0.3333, 0.1667, 0.2186], ["Ga", 0.5, 0.5, 0.2186], ["Ga", 0.6667, 0.8333, 0.2186], ["Ga", 0.5, 0.0, 0.2186], ["Ga", 0.6667, 0.3333, 0.2186], ["Ga", 0.8333, 0.6667, 0.2186], ["Ga", 0.8333, 0.1667, 0.2186], ["N", 0.1667, 0.6667, 0.232], ["N", 0.3333, 1.0, 0.232], ["N", 0.1667, 0.1667, 0.232], ["N", 0.3333, 0.5, 0.232], ["N", 0.5, 0.8333, 0.232], ["N", 0.5, 0.3333, 0.232], ["N", 0.6667, 0.6667, 0.232], ["N", 0.8333, 1.0, 0.232], ["N", 0.6667, 0.1667, 0.232], ["N", 0.8333, 0.5, 0.232], ["N", 0.0, 0.8333, 0.232], ["N", 1.0, 0.3333, 0.232], ["H", 0.3333, 1.0, 0.2535], ["H", 0.1667, 0.1667, 0.2535], ["H", 0.3333, 0.5, 0.2535], ["H", 0.5, 0.8333, 0.2535], ["H", 0.6667, 0.6667, 0.2535], ["H", 0.6667, 0.1667, 0.2535], ["H", 0.8333, 0.5, 0.2535], ["H", 0.0, 0.8333, 0.2535], ["H", 1.0, 0.3333, 0.2535], ["Er", 0.1725, 0.18, 0.655], ["Ga", 0.9301, 0.6519, 0.8069], ["O", 0.8508, 0.0006, 0.754], ["O", 0.2244, 0.4701, 0.8355], ["Er", 0.541, 0.9884, 0.8291], ["Er", 0.4713, 0.1134, 0.7699], ["O", 0.7097, 0.545, 0.6958], ["O", 0.6885, 0.8372, 0.9614], ["O", 0.8354, 0.6649, 0.6304], ["O", 0.5007, 0.5136, 0.6291], ["Ga", 0.8434, 0.8311, 0.9494], ["O", 0.6039, 0.6032, 0.8113], ["O", 0.201, 0.8403, 0.9603], ["O", 0.0952, 0.0785, 0.7214], ["O", 0.6344, 0.0803, 0.7457], ["O", 0.7914, 0.1458, 0.9031], ["Ga", 0.3296, 0.9975, 0.649], ["O", 0.4056, 0.8479, 0.9151], ["O", 0.0227, 0.5074, 0.9586], ["Ga", 0.9977, 0.6828, 0.6417], ["O", 0.2876, 0.5164, 0.9116], ["O", 0.9846, 0.6123, 0.7722], ["O", 0.685, 0.0792, 0.6774], ["O", 0.5183, 0.1935, 0.671], ["Er", 0.8844, 0.5983, 0.9189], ["Ga", 0.5066, 0.674, 0.6424], ["O", 0.8546, 0.3677, 0.6925], ["Ga", 0.2096, 0.539, 0.7451], ["Er", 0.4536, 0.7071, 0.8893], ["Er", 0.8943, 0.0911, 0.8668], ["Er", 0.6412, 0.1986, 0.7083], ["O", 0.4624, 0.325, 0.7674], ["O", 0.0715, 0.1992, 0.8404], ["Er", 0.2182, 0.7625, 0.7818], ["O", 0.7269, 0.3579, 0.8606], ["Er", 0.1315, 0.1059, 0.9311], ["O", 0.3576, 0.3409, 0.684], ["Er", 0.8085, 0.9996, 0.6562], ["O", 0.8325, 0.8682, 0.8516], ["O", 0.0162, 0.5311, 0.6281], ["O", 0.6686, 0.8445, 0.8997], ["O", 0.3475, 0.6795, 0.6313], ["O", 0.0979, 0.7307, 0.8247], ["Ga", 0.7503, 0.7921, 0.8173], ["Ga", 0.6389, 0.159, 0.6461], ["O", 0.4854, 0.4768, 0.9601], ["O", 0.2286, 0.9554, 0.7662], ["O", 0.088, 0.6739, 0.8998], ["O", 0.8875, 0.7903, 0.7956], ["Er", 0.0282, 0.9625, 0.7637], ["O", 0.3686, 0.0069, 0.8503], ["O", 0.4074, 0.2971, 0.8643], ["O", 0.3221, 0.1461, 0.6295], ["O", 0.0035, 0.8034, 0.7251], ["O", 0.9038, 0.3362, 0.8015], ["Er", 0.969, 0.1836, 0.7284], ["Er", 0.3113, 0.2572, 0.7335], ["O", 0.0612, 0.6726, 0.677], ["Er", 0.5734, 0.4071, 0.6592], ["O", 0.3921, 0.774, 0.8507], ["O", 0.833, 0.152, 0.961], ["O", 0.6549, 0.8302, 0.6285], ["Er", 0.9906, 0.3632, 0.6579], ["Er", 0.2109, 0.8021, 0.8638], ["Ga", 0.3343, 0.4797, 0.9474], ["O", 0.634, 0.6877, 0.7427], ["O", 0.84, 0.6697, 0.9607], ["Er", 0.6456, 0.516, 0.7707], ["O", 0.2282, 0.7092, 0.7357], ["Er", 0.2126, 0.6798, 0.9368], ["O", 0.2604, 0.5688, 0.783], ["Er", 0.0996, 0.3244, 0.8028], ["Er", 0.6313, 0.894, 0.7604], ["O", 0.0195, 0.3943, 0.7465], ["Er", 0.655, 0.9823, 0.9341], ["Ga", 0.7144, 0.2561, 0.8919], ["O", 0.1667, 0.9841, 0.6768], ["O", 0.3466, 0.6393, 0.9641], ["Ga", 0.2406, 0.6981, 0.6614], ["O", 0.2406, 0.0373, 0.9013], ["O", 0.3444, 0.8756, 0.6761], ["O", 0.8166, 0.1799, 0.6295], ["O", 0.4872, 0.0142, 0.6275], ["O", 0.5162, 0.6503, 0.6816], ["O", 0.7456, 0.6041, 0.8856], ["O", 0.9917, 0.9876, 0.9646], ["Er", 0.9656, 0.3096, 0.9324], ["O", 0.8186, 0.3853, 0.919], ["O", 0.1766, 0.8289, 0.6287], ["Ga", 0.0027, 0.9217, 0.6975], ["O", 0.5894, 0.1887, 0.8084], ["O", 0.7488, 0.404, 0.747], ["O", 0.923, 0.8632, 0.9139], ["O", 0.4112, 0.122, 0.7252], ["O", 0.5316, 0.0255, 0.9637], ["O", 0.0692, 0.2186, 0.9013], ["Ga", 0.6759, 0.6889, 0.7051], ["Er", 0.9095, 0.5641, 0.7126], ["O", 0.164, 0.3204, 0.9591], ["O", 0.2964, 0.455, 0.7282], ["Ga", 0.8921, 0.4177, 0.769], ["O", 0.676, 0.3327, 0.6288], ["O", 0.9954, 0.1826, 0.6811], ["O", 0.1308, 0.2061, 0.7678], ["O", 0.4739, 0.5666, 0.861], ["O", 0.4418, 0.9016, 0.7874], ["O", 0.7516, 0.1364, 0.8451], ["Ga", 0.7843, 0.7832, 0.8863], ["Er", 0.4165, 0.6334, 0.8199], ["O", 0.3093, 0.149, 0.9599], ["Ga", 0.3904, 0.1352, 0.8764], ["Er", 0.6106, 0.4743, 0.8503], ["Er", 0.3765, 0.0237, 0.9359], ["O", 0.5298, 0.1568, 0.902], ["O", 0.1482, 0.3337, 0.6305], ["Ga", 0.7571, 0.2975, 0.8262], ["Ga", 0.3392, 0.4954, 0.6906], ["Er", 0.2452, 0.3571, 0.8695], ["O", 0.8171, 0.8584, 0.6901], ["Er", 0.2455, 0.9023, 0.7145], ["O", 0.9878, 0.019, 0.6308], ["O", 0.7644, 0.4892, 0.812], ["O", 0.203, 0.5306, 0.6789], ["O", 0.6392, 0.8624, 0.807]]}, "structure_after_r2scan": {"lattice_angstrom": [[9.567, 5.524, 0.0], [-9.567, 5.524, 0.0], [0.0, 0.0, 47.53]], "sites_fractional": [["Ga", 0.9988, 0.5032, 0.5898], ["Ga", 0.1681, 0.8364, 0.59], ["Ga", 0.9977, 0.0039, 0.593], ["Ga", 0.1628, 0.3358, 0.5929], ["Ga", 0.3303, 0.6698, 0.5913], ["Ga", 0.3304, 0.1657, 0.5911], ["Ga", 0.4977, 0.5013, 0.5903], ["Ga", 0.6656, 0.8364, 0.59], ["Ga", 0.4965, 0.0017, 0.5891], ["Ga", 0.6675, 0.3366, 0.5905], ["Ga", 0.8306, 0.6689, 0.5914], ["Ga", 0.8319, 0.1715, 0.5907], ["N", 0.167, 0.6694, 0.5767], ["N", 0.3306, 0.0018, 0.5762], ["N", 0.1651, 0.1698, 0.578], ["N", 0.3304, 0.5023, 0.578], ["N", 0.4975, 0.8343, 0.577], ["N", 0.4978, 0.3344, 0.5778], ["N", 0.6651, 0.6687, 0.5772], ["N", 0.8318, 0.0035, 0.5776], ["N", 0.6651, 0.1688, 0.5766], ["N", 0.8322, 0.5032, 0.5767], ["N", 0.9996, 0.8376, 0.5781], ["N", 0.9985, 0.3362, 0.5772], ["Ga", 0.1671, 0.6671, 0.5357], ["Ga", 0.3327, 0.0004, 0.5355], ["Ga", 0.1661, 0.1671, 0.5368], ["Ga", 0.3323, 0.4999, 0.5365], ["Ga", 0.4995, 0.8331, 0.5358], ["Ga", 0.4996, 0.3332, 0.5362], ["Ga", 0.6669, 0.6669, 0.536], ["Ga", 0.8337, 0.0008, 0.5363], ["Ga", 0.6669, 0.1672, 0.5358], ["Ga", 0.8332, 0.5005, 0.5359], ["Ga", 0.9999, 0.8344, 0.5366], ["Ga", 0.0002, 0.3336, 0.5361], ["N", 0.0, 0.5, 0.5222], ["N", 0.1667, 0.8333, 0.5222], ["N", 0.0, 0.0, 0.5222], ["N", 0.1667, 0.3333, 0.5222], ["N", 0.3333, 0.6667, 0.5222], ["N", 0.3333, 0.1667, 0.5222], ["N", 0.5, 0.5, 0.5222], ["N", 0.6667, 0.8333, 0.5222], ["N", 0.5, 0.0, 0.5222], ["N", 0.6667, 0.3333, 0.5222], ["N", 0.8333, 0.6667, 0.5222], ["N", 0.8333, 0.1667, 0.5222], ["Ga", 0.0, 0.5, 0.481], ["Ga", 0.1667, 0.8333, 0.481], ["Ga", 0.0, 0.0, 0.481], ["Ga", 0.1667, 0.3333, 0.481], ["Ga", 0.3333, 0.6667, 0.481], ["Ga", 0.3333, 0.1667, 0.481], ["Ga", 0.5, 0.5, 0.481], ["Ga", 0.6667, 0.8333, 0.481], ["Ga", 0.5, 0.0, 0.481], ["Ga", 0.6667, 0.3333, 0.481], ["Ga", 0.8333, 0.6667, 0.481], ["Ga", 0.8333, 0.1667, 0.481], ["N", 0.1667, 0.6667, 0.4676], ["N", 0.3333, 1.0, 0.4676], ["N", 0.1667, 0.1667, 0.4676], ["N", 0.3333, 0.5, 0.4676], ["N", 0.5, 0.8333, 0.4676], ["N", 0.5, 0.3333, 0.4676], ["N", 0.6667, 0.6667, 0.4676], ["N", 0.8333, 1.0, 0.4676], ["N", 0.6667, 0.1667, 0.4676], ["N", 0.8333, 0.5, 0.4676], ["N", 0.0, 0.8333, 0.4676], ["N", 1.0, 0.3333, 0.4676], ["Ga", 0.1667, 0.6667, 0.4264], ["Ga", 0.3333, 1.0, 0.4264], ["Ga", 0.1667, 0.1667, 0.4264], ["Ga", 0.3333, 0.5, 0.4264], ["Ga", 0.5, 0.8333, 0.4264], ["Ga", 0.5, 0.3333, 0.4264], ["Ga", 0.6667, 0.6667, 0.4264], ["Ga", 0.8333, 1.0, 0.4264], ["Ga", 0.6667, 0.1667, 0.4264], ["Ga", 0.8333, 0.5, 0.4264], ["Ga", 0.0, 0.8333, 0.4264], ["Ga", 1.0, 0.3333, 0.4264], ["N", 0.0, 0.5, 0.4129], ["N", 0.1667, 0.8333, 0.4129], ["N", 0.0, 0.0, 0.4129], ["N", 0.1667, 0.3333, 0.4129], ["N", 0.3333, 0.6667, 0.4129], ["N", 0.3333, 0.1667, 0.4129], ["N", 0.5, 0.5, 0.4129], ["N", 0.6667, 0.8333, 0.4129], ["N", 0.5, 0.0, 0.4129], ["N", 0.6667, 0.3333, 0.4129], ["N", 0.8333, 0.6667, 0.4129], ["N", 0.8333, 0.1667, 0.4129], ["Ga", 0.0, 0.5, 0.3717], ["Ga", 0.1667, 0.8333, 0.3717], ["Ga", 0.0, 0.0, 0.3717], ["Ga", 0.1667, 0.3333, 0.3717], ["Ga", 0.3333, 0.6667, 0.3717], ["Ga", 0.3333, 0.1667, 0.3717], ["Ga", 0.5, 0.5, 0.3717], ["Ga", 0.6667, 0.8333, 0.3717], ["Ga", 0.5, 0.0, 0.3717], ["Ga", 0.6667, 0.3333, 0.3717], ["Ga", 0.8333, 0.6667, 0.3717], ["Ga", 0.8333, 0.1667, 0.3717], ["N", 0.1667, 0.6667, 0.3583], ["N", 0.3333, 1.0, 0.3583], ["N", 0.1667, 0.1667, 0.3583], ["N", 0.3333, 0.5, 0.3583], ["N", 0.5, 0.8333, 0.3583], ["N", 0.5, 0.3333, 0.3583], ["N", 0.6667, 0.6667, 0.3583], ["N", 0.8333, 1.0, 0.3583], ["N", 0.6667, 0.1667, 0.3583], ["N", 0.8333, 0.5, 0.3583], ["N", 0.0, 0.8333, 0.3583], ["N", 1.0, 0.3333, 0.3583], ["H", 0.3333, 1.0, 0.3368], ["H", 0.1667, 0.1667, 0.3368], ["H", 0.3333, 0.5, 0.3368], ["H", 0.5, 0.8333, 0.3368], ["H", 0.6667, 0.6667, 0.3368], ["H", 0.6667, 0.1667, 0.3368], ["H", 0.8333, 0.5, 0.3368], ["H", 0.0, 0.8333, 0.3368], ["H", 1.0, 0.3333, 0.3368], ["Ga", 0.0048, 0.4977, 0.9967], ["Ga", 0.1717, 0.8337, 0.9982], ["Ga", 0.0025, 0.9986, 0.0024], ["Ga", 0.166, 0.3281, 0.9986], ["Ga", 0.3357, 0.6629, 0.0005], ["Ga", 0.3303, 0.1623, 0.9967], ["Ga", 0.4995, 0.4979, 0.9972], ["Ga", 0.6699, 0.8306, 0.0008], ["Ga", 0.5018, 0.9975, 0.0002], ["Ga", 0.6669, 0.3296, 0.0066], ["Ga", 0.8356, 0.6631, 0.9983], ["Ga", 0.8366, 0.163, 0.9996], ["N", 0.1672, 0.6643, 0.0126], ["N", 0.3363, 0.0009, 0.0129], ["N", 0.1699, 0.1664, 0.0134], ["N", 0.333, 0.4942, 0.0133], ["N", 0.5027, 0.831, 0.0134], ["N", 0.4987, 0.3298, 0.012], ["N", 0.6681, 0.6612, 0.0126], ["N", 0.8347, 0.9983, 0.0146], ["N", 0.6701, 0.1645, 0.0139], ["N", 0.8369, 0.4978, 0.0119], ["N", 0.0022, 0.8282, 0.013], ["N", 0.0018, 0.3323, 0.0125], ["Ga", 0.1667, 0.6666, 0.0537], ["Ga", 0.3331, 0.0003, 0.0539], ["Ga", 0.1677, 0.1676, 0.0543], ["Ga", 0.3329, 0.4988, 0.0541], ["Ga", 0.5001, 0.8327, 0.0545], ["Ga", 0.4972, 0.3328, 0.0543], ["Ga", 0.6666, 0.6655, 0.0539], ["Ga", 0.8334, 0.9999, 0.055], ["Ga", 0.6672, 0.1646, 0.0553], ["Ga", 0.8363, 0.502, 0.0545], ["Ga", 0.0008, 0.8323, 0.0542], ["Ga", 0.001, 0.3338, 0.0538], ["N", 0.0, 0.5, 0.0681], ["N", 0.1667, 0.8333, 0.0681], ["N", 0.0, 0.0, 0.0681], ["N", 0.1667, 0.3333, 0.0681], ["N", 0.3333, 0.6667, 0.0681], ["N", 0.3333, 0.1667, 0.0681], ["N", 0.5, 0.5, 0.0681], ["N", 0.6667, 0.8333, 0.0681], ["N", 0.5, 0.0, 0.0681], ["N", 0.6667, 0.3333, 0.0681], ["N", 0.8333, 0.6667, 0.0681], ["N", 0.8333, 0.1667, 0.0681], ["Ga", 0.0, 0.5, 0.1093], ["Ga", 0.1667, 0.8333, 0.1093], ["Ga", 0.0, 0.0, 0.1093], ["Ga", 0.1667, 0.3333, 0.1093], ["Ga", 0.3333, 0.6667, 0.1093], ["Ga", 0.3333, 0.1667, 0.1093], ["Ga", 0.5, 0.5, 0.1093], ["Ga", 0.6667, 0.8333, 0.1093], ["Ga", 0.5, 0.0, 0.1093], ["Ga", 0.6667, 0.3333, 0.1093], ["Ga", 0.8333, 0.6667, 0.1093], ["Ga", 0.8333, 0.1667, 0.1093], ["N", 0.1667, 0.6667, 0.1228], ["N", 0.3333, 1.0, 0.1228], ["N", 0.1667, 0.1667, 0.1228], ["N", 0.3333, 0.5, 0.1228], ["N", 0.5, 0.8333, 0.1228], ["N", 0.5, 0.3333, 0.1228], ["N", 0.6667, 0.6667, 0.1228], ["N", 0.8333, 1.0, 0.1228], ["N", 0.6667, 0.1667, 0.1228], ["N", 0.8333, 0.5, 0.1228], ["N", 0.0, 0.8333, 0.1228], ["N", 1.0, 0.3333, 0.1228], ["Ga", 0.1667, 0.6667, 0.1639], ["Ga", 0.3333, 1.0, 0.1639], ["Ga", 0.1667, 0.1667, 0.1639], ["Ga", 0.3333, 0.5, 0.1639], ["Ga", 0.5, 0.8333, 0.1639], ["Ga", 0.5, 0.3333, 0.1639], ["Ga", 0.6667, 0.6667, 0.1639], ["Ga", 0.8333, 1.0, 0.1639], ["Ga", 0.6667, 0.1667, 0.1639], ["Ga", 0.8333, 0.5, 0.1639], ["Ga", 0.0, 0.8333, 0.1639], ["Ga", 1.0, 0.3333, 0.1639], ["N", 0.0, 0.5, 0.1774], ["N", 0.1667, 0.8333, 0.1774], ["N", 0.0, 0.0, 0.1774], ["N", 0.1667, 0.3333, 0.1774], ["N", 0.3333, 0.6667, 0.1774], ["N", 0.3333, 0.1667, 0.1774], ["N", 0.5, 0.5, 0.1774], ["N", 0.6667, 0.8333, 0.1774], ["N", 0.5, 0.0, 0.1774], ["N", 0.6667, 0.3333, 0.1774], ["N", 0.8333, 0.6667, 0.1774], ["N", 0.8333, 0.1667, 0.1774], ["Ga", 0.0, 0.5, 0.2186], ["Ga", 0.1667, 0.8333, 0.2186], ["Ga", 0.0, 0.0, 0.2186], ["Ga", 0.1667, 0.3333, 0.2186], ["Ga", 0.3333, 0.6667, 0.2186], ["Ga", 0.3333, 0.1667, 0.2186], ["Ga", 0.5, 0.5, 0.2186], ["Ga", 0.6667, 0.8333, 0.2186], ["Ga", 0.5, 0.0, 0.2186], ["Ga", 0.6667, 0.3333, 0.2186], ["Ga", 0.8333, 0.6667, 0.2186], ["Ga", 0.8333, 0.1667, 0.2186], ["N", 0.1667, 0.6667, 0.232], ["N", 0.3333, 1.0, 0.232], ["N", 0.1667, 0.1667, 0.232], ["N", 0.3333, 0.5, 0.232], ["N", 0.5, 0.8333, 0.232], ["N", 0.5, 0.3333, 0.232], ["N", 0.6667, 0.6667, 0.232], ["N", 0.8333, 1.0, 0.232], ["N", 0.6667, 0.1667, 0.232], ["N", 0.8333, 0.5, 0.232], ["N", 0.0, 0.8333, 0.232], ["N", 1.0, 0.3333, 0.232], ["H", 0.3333, 1.0, 0.2535], ["H", 0.1667, 0.1667, 0.2535], ["H", 0.3333, 0.5, 0.2535], ["H", 0.5, 0.8333, 0.2535], ["H", 0.6667, 0.6667, 0.2535], ["H", 0.6667, 0.1667, 0.2535], ["H", 0.8333, 0.5, 0.2535], ["H", 0.0, 0.8333, 0.2535], ["H", 1.0, 0.3333, 0.2535], ["Er", 0.1656, 0.1766, 0.6559], ["Ga", 0.9386, 0.6679, 0.8099], ["O", 0.8518, 0.0063, 0.7539], ["O", 0.2267, 0.4717, 0.8352], ["Er", 0.5436, 0.9978, 0.8291], ["Er", 0.4704, 0.1129, 0.7692], ["O", 0.6966, 0.5442, 0.694], ["O", 0.6968, 0.8412, 0.9622], ["O", 0.8369, 0.6674, 0.6301], ["O", 0.501, 0.514, 0.6298], ["Ga", 0.85, 0.8351, 0.9489], ["O", 0.5997, 0.6099, 0.8116], ["O", 0.2015, 0.8403, 0.96], ["O", 0.0963, 0.0792, 0.723], ["O", 0.6261, 0.0781, 0.7449], ["O", 0.7981, 0.1323, 0.9047], ["Ga", 0.3372, 0.0079, 0.6512], ["O", 0.3544, 0.8338, 0.9086], ["O", 0.0074, 0.4972, 0.9575], ["Ga", 0.9958, 0.6808, 0.6419], ["O", 0.2726, 0.5151, 0.9107], ["O", 0.9996, 0.6272, 0.7767], ["O", 0.6769, 0.0725, 0.6766], ["O", 0.5047, 0.1812, 0.6705], ["Er", 0.8641, 0.5751, 0.9166], ["Ga", 0.506, 0.6751, 0.6432], ["O", 0.8351, 0.3639, 0.6908], ["Ga", 0.2121, 0.5474, 0.7464], ["Er", 0.4337, 0.7065, 0.8887], ["Er", 0.9003, 0.094, 0.8681], ["Er", 0.6306, 0.1847, 0.7067], ["O", 0.468, 0.3285, 0.7663], ["O", 0.0657, 0.2061, 0.8403], ["Er", 0.2235, 0.774, 0.7843], ["O", 0.6951, 0.3515, 0.86], ["Er", 0.1321, 0.1018, 0.9293], ["O", 0.352, 0.3387, 0.6845], ["Er", 0.8086, 0.0016, 0.657], ["O", 0.8126, 0.8728, 0.8534], ["O", 0.0117, 0.5261, 0.6286], ["O", 0.6381, 0.8272, 0.9032], ["O", 0.3475, 0.6809, 0.6315], ["O", 0.1065, 0.753, 0.828], ["Ga", 0.7471, 0.7984, 0.8178], ["Ga", 0.6397, 0.1594, 0.6454], ["O", 0.4801, 0.4832, 0.9592], ["O", 0.2274, 0.9591, 0.7666], ["O", 0.0656, 0.6851, 0.9005], ["O", 0.8907, 0.8026, 0.7974], ["Er", 0.0287, 0.9658, 0.7645], ["O", 0.3814, 0.0229, 0.8502], ["O", 0.4068, 0.3064, 0.8662], ["O", 0.3172, 0.1489, 0.6302], ["O", 0.9985, 0.8011, 0.7258], ["O", 0.9049, 0.3472, 0.8029], ["Er", 0.9821, 0.1918, 0.7309], ["Er", 0.3115, 0.2568, 0.7341], ["O", 0.0537, 0.6671, 0.6775], ["Er", 0.558, 0.3968, 0.6595], ["O", 0.3896, 0.7818, 0.8496], ["O", 0.8344, 0.1559, 0.9612], ["O", 0.6561, 0.8325, 0.6295], ["Er", 0.9897, 0.3636, 0.6589], ["Er", 0.2203, 0.8275, 0.8681], ["Ga", 0.3277, 0.4854, 0.9464], ["O", 0.6335, 0.6901, 0.7434], ["O", 0.8411, 0.669, 0.9585], ["Er", 0.645, 0.522, 0.7718], ["O", 0.2389, 0.7218, 0.7381], ["Er", 0.1891, 0.6748, 0.9355], ["O", 0.2615, 0.5755, 0.7843], ["Er", 0.0979, 0.3324, 0.8033], ["Er", 0.6344, 0.902, 0.7611], ["O", 0.0209, 0.4004, 0.7479], ["Er", 0.668, 0.9861, 0.936], ["Ga", 0.7181, 0.2359, 0.8864], ["O", 0.1603, 0.9851, 0.6777], ["O", 0.3349, 0.6445, 0.9622], ["Ga", 0.2379, 0.7012, 0.6612], ["O", 0.2444, 0.0366, 0.8998], ["O", 0.3376, 0.8753, 0.6776], ["O", 0.8179, 0.1823, 0.63], ["O", 0.4856, 0.015, 0.6274], ["O", 0.5081, 0.6515, 0.6826], ["O", 0.7386, 0.6108, 0.8862], ["O", 0.9999, 0.9901, 0.9641], ["Er", 0.9688, 0.305, 0.9311], ["O", 0.845, 0.3819, 0.9097], ["O", 0.1776, 0.8259, 0.6297], ["Ga", 0.9985, 0.9226, 0.6988], ["O", 0.5985, 0.1907, 0.8062], ["O", 0.7639, 0.4357, 0.7484], ["O", 0.9141, 0.8947, 0.9126], ["O", 0.4066, 0.1201, 0.725], ["O", 0.5247, 0.0111, 0.9621], ["O", 0.0759, 0.2198, 0.9007], ["Ga", 0.669, 0.6907, 0.7053], ["Er", 0.888, 0.5595, 0.71], ["O", 0.1622, 0.322, 0.9585], ["O", 0.2837, 0.4485, 0.7286], ["Ga", 0.9027, 0.4373, 0.7701], ["O", 0.6663, 0.3307, 0.6293], ["O", 0.9925, 0.1842, 0.6824], ["O", 0.1286, 0.2087, 0.7685], ["O", 0.4676, 0.5732, 0.8614], ["O", 0.4454, 0.9121, 0.788], ["O", 0.7479, 0.151, 0.851], ["Ga", 0.7662, 0.7865, 0.8882], ["Er", 0.4136, 0.6402, 0.8207], ["O", 0.3099, 0.145, 0.9582], ["Ga", 0.406, 0.1494, 0.877], ["Er", 0.6044, 0.4847, 0.8513], ["Er", 0.3743, 0.0167, 0.9345], ["O", 0.5386, 0.1513, 0.9026], ["O", 0.1429, 0.3301, 0.6313], ["Ga", 0.7528, 0.3168, 0.8256], ["Ga", 0.3318, 0.4933, 0.6912], ["Er", 0.2437, 0.3613, 0.8694], ["O", 0.8133, 0.8598, 0.6904], ["Er", 0.2378, 0.8991, 0.7158], ["O", 0.9845, 0.0222, 0.6312], ["O", 0.7669, 0.5038, 0.8135], ["O", 0.1982, 0.5299, 0.6783], ["O", 0.6434, 0.8759, 0.8069]]}, "definitions": "The barrier for holes is the channel's valence edge less the insulator's, and that for electrons is the insulator's conduction edge less the channel's. By our own rule, the glass's valence edge passes over one filled level for every 20 anions, which in oxides usually puts it 0.2 to 0.7 eV under the highest, and with nitrogen can put it further. Its conduction edge passes over up to as many empty levels that are spread over fewer than ten atoms.", "run_times": ["r²SCAN and HSE06 on the channel's crystal in our DFT code (4 atoms): 11 s on 16 vCPUs (Intel Xeon).", "melt, quench and vibrations of the glass with PET-MAD, 6 runs (105 atoms): 1,356 to 2,950 s each on 4 vCPUs (AMD EPYC, Intel Xeon).", "r²SCAN relaxation of the glass in our DFT code, 6 runs (105 atoms): 217 to 968 s each on 16 vCPUs (AMD EPYC).", "levels of the glass in our DFT code, once with HSE06 and twice with dielectric-dependent PBE0, 6 runs (105 atoms): 283 to 918 s each on 16 vCPUs (AMD EPYC, Intel Xeon).", "melt and quench of the insulator on the channel with PET-MAD, 10 runs (292 atoms): 757 to 2,540 s each on 16 vCPUs (AMD EPYC, Intel Xeon).", "r²SCAN relaxation of the stack in our DFT code, 10 runs (382 atoms): 482 to 837 s each on 16 vCPUs (AMD EPYC, Intel Xeon)."]}